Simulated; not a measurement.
{"formula": "ZrPt2Zn", "space_group": "Pmmn", "property": "electric field gradients and quadrupole couplings", "method": {"name": "r²SCAN", "program": "dft", "known_error": "These runs use's own PAW data, which differ from the ground state's."}, "notes": ["The gradients are for atoms at rest. Vzz is the tensor's principal value of largest size. A coupling is the size of eQVzz/h, for the isotope's tabulated quadrupole moment Q (Stone, IAEA, INDC(NDS)-0833, 2021).", "Spin–orbit coupling is left out, which can move the gradients at and beside Pt. In our tests it moved some heavy elements' by next to nothing, and Bi's in Bi₂Se₃ by over half.", "We haven't compared a gradient at Pt with measurement, so the known error doesn't cover it."], "caution": "Some of these results are doubtful; see the notes after them.", "values": {"sites": {"Zr": {"Vzz_1e21_V_per_m2": 1.86, "asymmetry": 0.01, "isotope": "91Zr", "quadrupole_coupling_size_MHz": 7.93, "highest_NQR_line_MHz": 2.38}, "Pt": {"Vzz_1e21_V_per_m2": 7.26, "asymmetry": 0.1, "Vzz_axis": "along its bonds to Zn and Zr"}, "Zn": {"Vzz_1e21_V_per_m2": -1.71, "asymmetry": 0.8, "isotope": "67Zn", "quadrupole_coupling_size_MHz": 5.05, "highest_NQR_line_MHz": 1.38}}}, "structure": {"origin_choice": 2, "cell": {"a": 4.682, "b": 5.69, "c": 4.863}, "sites": [["Zr", "2a", 0.25, 0.25, 0.1654], ["Pt", "4e", 0.25, 0.5002, 0.6834], ["Zn", "2b", 0.25, 0.75, 0.2063]], "relaxed_in": "r²SCAN", "starting_structure": "a calculated one from the Open Quantum Materials Database"}, "ground_state": {"method": "r²SCAN", "program": "dft", "energy_above_hull_meV_per_atom": 0, "magnetic_order": "none"}, "notes_on_the_results": {"notes": ["Among the atoms of Pt, Vzz lies along 2 different directions.", "By Löwdin's projections in the DFT code, Pt's d orbitals hold 9.03 electrons, and dxy + dx²−y² − (dxz + dyz)/2 − dz² is −0.02, with z along the axis of Vzz. These counts move charge from anions to cations, so they compare only between sites with like neighbours, and to about 0.03 electron. A positive imbalance makes Vzz more positive, but uneven p orbitals, which aren't counted, often outweigh it.", "The gradient at Pt is what is left of large parts that cancel.", "At Zr and Zn, a coarser mesh of k-points may change the gradient by up to a quarter, or by 0.04 × 10²¹ V/m² where it is small.", "Where the asymmetry is near 1, Vzz's sign and axis say little."]}, "run_times": {"this_property": ["r²SCAN single point with electric field gradients (8 atoms, 3,024 k-points): 99 s on 4 vCPUs (Intel Xeon).", "r²SCAN single point with electric field gradients on a coarser k-mesh as a check (8 atoms, 1,440 k-points): 79 s on 4 vCPUs (Intel Xeon).", "r²SCAN single point (8 atoms, 672 k-points): 38 s on 4 vCPUs (AMD EPYC).", "Together these used 14 vCPU-minutes."]}}